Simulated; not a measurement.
{"formula": "ZrAgAu", "space_group": "Imm2", "property": "orbital make-up of the electronic states", "method": {"name": "r²SCAN, with Löwdin's projections of the states", "program": "our DFT code", "known_error": "In our tests on 61 crystals, our DFT code and VASP agreed within 0.05 eV on a centre and 1 point on a share nine times in ten, but another choice of orbitals often changes a share by 10 to 60% of itself, and typically moves a centre by 0.1 eV, or by 0.3 for an early metal's d and 0.7 for a metal's p."}, "notes": ["Our DFT code projects the states on free atoms' orbitals, made orthogonal by Löwdin's method, and our own script averages over energy, so counts and shares are approximate.", "A shell's centre is the mean energy of the middle 80% of its filled states, over all its element's atoms, and its marks are the means around their 10% and 90% points. Its count includes its share of the bonds, so a formally empty shell has one too.", "Energies are from the Fermi level, and states are counted down to −12 eV, or −17 for Zr 4d. A shell may have gaps between its marks, so its centre is a mean and needn't be a level. Weight in a distant band can pull a mark far out, and the centre too.", "Densities of states are of both spins, and are converged to about 5%, except beside narrow peaks and in dips. Those at the Fermi level are averaged over about 0.1 eV, so beside a steep edge they take in its tail.", "The rest of the states lies in shells that aren't named, such as most elements' outer s, or in no orbital, as between the atoms. Most metals' empty p shells aren't projected on, so their neighbours' counts and shares take in part of that weight.", "These states are calculated without spin–orbit coupling, which would split Au 5d."], "values": {"filled_shells": {"Zr 4d": {"electrons_per_atom": 3.2, "centre_eV": -2.48, "lower_mark_eV": -6.4, "upper_mark_eV": -0.3}, "Ag 4d": {"electrons_per_atom": 9.7, "centre_eV": -5.55, "lower_mark_eV": -6.6, "upper_mark_eV": -4.2}, "Au 5d": {"electrons_per_atom": 9.6, "centre_eV": -5.28, "lower_mark_eV": -6.5, "upper_mark_eV": -4.0}}, "states_at_the_fermi_level_per_eV_per_atom": 0.5, "mean_states_per_eV_per_atom_in_ranges_from_the_fermi_level": {"−1.5 to 0 eV": 0.47, "−0.3 to 0 eV": 0.54, "0 to 0.3 eV": 0.49, "0 to 1.5 eV": 0.77}, "shares_at_the_fermi_level_percent": {"Zr 4d": 74, "Au 5d": 5, "Ag 4d": 3, "the rest": 18}, "states_at_the_fermi_level_per_eV_per_atom_of_its_element": {"Zr 4d": 1.11, "Ag 4d": 0.048, "Au 5d": 0.075}}, "structure": {"cell": {"a": 3.243, "b": 3.913, "c": 8.832}, "sites": [["Zr", "2a", 0, 0, 0], ["Ag", "2a", 0, 0, 0.3275], ["Au", "2a", 0, 0, 0.6651]], "relaxed_in": "r²SCAN", "starting_structure": "a calculated one from the Alexandria database"}, "ground_state": {"method": "r²SCAN", "program": "our DFT code", "energy_above_hull_meV_per_atom": 40, "magnetic_order": "none"}, "notes_on_the_results": {"notes": ["Within 1.5 eV of the Fermi level the density of states, per eV and atom and averaged over about 0.1 eV, is highest (1.28) at +1.25 eV. Within 1.5 eV of the Fermi level it is lowest (0.33) at +0.45 eV."]}, "run_times": {"this_property": ["Our DFT code, r²SCAN single point with density of states (3 atoms, 12×12×12 k-mesh, 22×22×22 k-mesh for the density of states): 31 s on 16 vCPUs (AMD EPYC)."]}}